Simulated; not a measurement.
{"formula": "Sr2RuCu3Ge4", "space_group": "P-4m2", "property": "orbital make-up of the electronic states", "method": {"name": "r²SCAN, with Löwdin's projections of the states", "program": "our DFT code", "known_error": "In our tests on 61 crystals, our DFT code and VASP agreed within 0.05 eV on a centre and 1 point on a share nine times in ten, but another choice of orbitals often changes a share by 10 to 60% of itself, and typically moves a centre by 0.1 eV, or by 0.3 for an early metal's d and 0.7 for a metal's p."}, "notes": ["Our DFT code projects the states on free atoms' orbitals, made orthogonal by Löwdin's method, and our own script averages over energy, so counts and shares are approximate.", "A shell's centre is the mean energy of the middle 80% of its filled states, over all its element's atoms, and its marks are the means around their 10% and 90% points. Its count includes its share of the bonds, so a formally empty shell has one too.", "Energies are from the Fermi level, and states are counted down to −12 eV, or −17 for Ge 4s and Ge 4p. A shell may have gaps between its marks, so its centre is a mean and needn't be a level. Weight in a distant band can pull a mark far out, and the centre too.", "Densities of states are of both spins, and are converged to about 5%, except beside narrow peaks and in dips. Those at the Fermi level are averaged over about 0.1 eV, so beside a steep edge they take in its tail.", "The rest of the states lies in shells that aren't named, such as most elements' outer s, or in no orbital, as between the atoms. Most metals' empty p shells aren't projected on, so their neighbours' counts and shares take in part of that weight.", "The empty d shell of Sr is projected on for the shares, and not for the counts.", "The d shell of Sr is wide enough to take in part of the neighbours' states, so its weight at the Fermi level can be too high."], "caution": "The crystal's structure or ground state is in some doubt; see the notes after the results.", "values": {"filled_shells": {"Ru 4d": {"electrons_per_atom": 7.6, "centre_eV": -2.31, "lower_mark_eV": -4.6, "upper_mark_eV": -0.7}, "Cu 3d": {"electrons_per_atom": 9.7, "centre_eV": -3.48, "lower_mark_eV": -4.3, "upper_mark_eV": -2.4}, "Ge 4s": {"electrons_per_atom": 1.6, "centre_eV": -8.71, "lower_mark_eV": -10.6, "upper_mark_eV": -3.2}, "Ge 4p": {"electrons_per_atom": 3.2, "centre_eV": -3.07, "lower_mark_eV": -5.9, "upper_mark_eV": -0.7}}, "states_at_the_fermi_level_per_eV_per_atom": 0.44, "mean_states_per_eV_per_atom_in_ranges_from_the_fermi_level": {"−1.5 to 0 eV": 0.49, "−0.3 to 0 eV": 0.42, "0 to 0.3 eV": 0.45, "0 to 1.5 eV": 0.41}, "shares_at_the_fermi_level_percent": {"Ge 4p": 36, "Ru 4d": 25, "Sr 4d": 16, "Cu 3d": 9, "Ge 4s": 5, "the rest": 8}, "states_at_the_fermi_level_per_eV_per_atom_of_its_element": {"Sr 4d": 0.36, "Ru 4d": 1.13, "Cu 3d": 0.14, "Ge 4s": 0.051, "Ge 4p": 0.4}}, "structure": {"cell": {"a": 4.227, "c": 10.36}, "sites": [["Sr", "2g", 0, 0.5, 0.2535], ["Ru", "1a", 0, 0, 0], ["Cu", "1b", 0.5, 0.5, 0], ["Cu", "2g", 0, 0.5, 0.6301], ["Ge", "1c", 0.5, 0.5, 0.5], ["Ge", "1d", 0, 0, 0.5], ["Ge", "2g", 0, 0.5, 0.8759]], "relaxed_in": "r²SCAN", "starting_structure": "a calculated one from the Alexandria database"}, "ground_state": {"method": "r²SCAN", "program": "our DFT code", "energy_above_hull_meV_per_atom": 67, "magnetic_order": "antiferromagnetic"}, "notes_on_the_results": {"notes": ["Within 1.5 eV of the Fermi level the density of states, per eV and atom and averaged over about 0.1 eV, is highest (0.79) at −1.45 eV. It stays above half of that from −1.98 to −0.78 eV, which reaches beyond those 1.5 eV. Within 1.5 eV of the Fermi level it is lowest (0.30) at +1.20 eV.", "The remaining notes are on the crystal's structure and ground state.", "Only some starts reach its moments, and DFT often gives such a metal moments that the real one lacks, so this one's may not be real.", "The ground state leaves out spin–orbit coupling, which is strong on Ru, and can change or remove the moments, and with them the order and any gap."]}, "run_times": {"this_property": ["Our DFT code, r²SCAN single point with density of states, 6 runs (20 atoms, 12×12×12 k-mesh for the density of states, spin-polarised): from 9.0 min (10×10×10 k-mesh) to 12 min (6×6×6 k-mesh) on 16 vCPUs (AMD EPYC), summing to 69 min.", "Of these, the runs added for the analysis of the shells (methods run: r²SCAN) used 9.8 vCPU-hours.", "Of these, the runs added for the analysis of the Fermi level (methods run: r²SCAN) used 8.7 vCPU-hours.", "A calculation may also rest on runs that weren't added for it."]}}